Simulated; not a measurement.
{"formula": "YCo4B4", "space_group": "P4_2/nmc", "property": "shifts of the vibrations at Γ with pressure", "method": {"name": "harmonic modes at Γ, from force constants by displacements in r²SCAN, in cells with 2% less and more volume, with the shape and atoms relaxed, in the same magnetic order", "program": "The DFT code, with our own scripts for the modes and their slopes", "known_error": "In our only test on a metal, Sb, the slope was nearly twice the measured one, while in 14 insulators without moments, half of 62 measured slopes, all under 10 cm⁻¹ per GPa, were met within 0.4."}, "notes": ["A Grüneisen parameter is −d ln ν/d ln V, and a slope is that times the frequency over the bulk modulus, both at zero pressure and 0 K.", "In our tests, two codes' Grüneisen parameters differed by up to 0.15 for lines above 170 cm⁻¹, and mostly by up to 0.4 for those from 90 to 150, and none under 90 was compared. For a line near 90 cm⁻¹ that pressure softens fast, they were −5.9 and −4.4.", "In our tests on 20 non-magnetic metals in r²SCAN, 1.5 times the k-points along each axis changed the highest line's Grüneisen parameter by 3% or less in 18, and by 10 and 14% in the other two.", "The magnetic order lowers the symmetry, and so splits some lines. Their means are given.", "The k-points can move a metal's low modes far: in our tests a denser mesh raised one by half in one metal, and made a large imaginary one real in another.", "The remaining notes are on the crystal's structure and ground state.", "A real form can lie above another if it is made at high pressure or temperature. DFT can also misrank two forms, as r²SCAN puts rutile above anatase, and hcp Co above bcc.", "r²SCAN puts the magnetic metals Cr, Fe and Co too low in energy beside many of their compounds, so one that has been made can seem unstable, most of all where that element is among its competing phases.", "r²SCAN can give a metal moments that are too large, or that the real one lacks, and can choose the wrong order."], "caution": "Some of these results are doubtful; see the notes after them.", "values": {"highest_mode_slope_cm-1_per_GPa": 5.8, "highest_mode_gruneisen_parameter": 1.64, "least_gruneisen_parameter_of_modes_from_50_cm-1": 0.3, "modes": [{"frequency_cm-1": 105, "symmetry": "Eg", "allowed_in": "Raman", "gruneisen_parameter": 0.7, "slope_cm-1_per_GPa": 0.3, "kinetic_energy_and_motion": "Co 66%, Y 21%"}, {"frequency_cm-1": 142, "symmetry": "A2g", "allowed_in": "neither Raman nor infrared", "gruneisen_parameter": 0.3, "slope_cm-1_per_GPa": 0.2, "kinetic_energy_and_motion": "Co 94%"}, {"frequency_cm-1": 144, "symmetry": "Eu", "allowed_in": "infrared", "gruneisen_parameter": 0.8, "slope_cm-1_per_GPa": 0.5, "kinetic_energy_and_motion": "Co 82%, B 18%"}, {"frequency_cm-1": 172, "symmetry": "Eg", "allowed_in": "Raman", "gruneisen_parameter": 0.78, "slope_cm-1_per_GPa": 0.6, "kinetic_energy_and_motion": "Y 58%, Co 34%"}, {"frequency_cm-1": 179, "symmetry": "B1g", "allowed_in": "Raman", "gruneisen_parameter": 1.66, "slope_cm-1_per_GPa": 1.3, "kinetic_energy_and_motion": "Y 80%, Co 19%"}, {"frequency_cm-1": 193, "symmetry": "Eu", "allowed_in": "infrared", "gruneisen_parameter": 1.86, "slope_cm-1_per_GPa": 1.5, "kinetic_energy_and_motion": "Y 72%, Co 26%"}, {"frequency_cm-1": 205, "symmetry": "Eg", "allowed_in": "Raman", "gruneisen_parameter": 1.41, "slope_cm-1_per_GPa": 1.2, "kinetic_energy_and_motion": "Co 80%, Y 18%"}, {"frequency_cm-1": 211, "symmetry": "B2g", "allowed_in": "Raman", "gruneisen_parameter": 0.84, "slope_cm-1_per_GPa": 0.8, "kinetic_energy_and_motion": "Co 96%"}, {"frequency_cm-1": 222, "symmetry": "B1u", "allowed_in": "neither Raman nor infrared", "gruneisen_parameter": 1.62, "slope_cm-1_per_GPa": 1.5, "kinetic_energy_and_motion": "Co 99%"}, {"frequency_cm-1": 223, "symmetry": "A2u", "allowed_in": "infrared", "gruneisen_parameter": 1.63, "slope_cm-1_per_GPa": 1.6, "kinetic_energy_and_motion": "Y 74%, Co 24%"}, {"frequency_cm-1": 230, "symmetry": "A1g", "allowed_in": "Raman", "gruneisen_parameter": 0.88, "slope_cm-1_per_GPa": 0.9, "kinetic_energy_and_motion": "Co 91%"}, {"frequency_cm-1": 245, "symmetry": "B1g", "allowed_in": "Raman", "gruneisen_parameter": 1.81, "slope_cm-1_per_GPa": 1.9, "kinetic_energy_and_motion": "Co 82%, Y 18%"}, {"frequency_cm-1": 248, "symmetry": "Eu", "allowed_in": "infrared", "gruneisen_parameter": 1.24, "slope_cm-1_per_GPa": 1.3, "kinetic_energy_and_motion": "Co 91%"}, {"frequency_cm-1": 250, "symmetry": "A1u", "allowed_in": "neither Raman nor infrared", "gruneisen_parameter": 1.58, "slope_cm-1_per_GPa": 1.7, "kinetic_energy_and_motion": "Co 100%"}, {"frequency_cm-1": 255, "symmetry": "Eg", "allowed_in": "Raman", "gruneisen_parameter": 1.7, "slope_cm-1_per_GPa": 1.9, "kinetic_energy_and_motion": "Co 94%"}, {"frequency_cm-1": 272, "symmetry": "B2u", "allowed_in": "neither Raman nor infrared", "gruneisen_parameter": 1.71, "slope_cm-1_per_GPa": 2.0, "kinetic_energy_and_motion": "Co 100%"}, {"frequency_cm-1": 336, "symmetry": "B1g", "allowed_in": "Raman", "gruneisen_parameter": 1.34, "slope_cm-1_per_GPa": 1.9, "kinetic_energy_and_motion": "Co 94%"}, {"frequency_cm-1": 349, "symmetry": "A2u", "allowed_in": "infrared", "gruneisen_parameter": 1.45, "slope_cm-1_per_GPa": 2.2, "kinetic_energy_and_motion": "Co 97%"}, {"frequency_cm-1": 350, "symmetry": "A1g", "allowed_in": "Raman", "gruneisen_parameter": 1.46, "slope_cm-1_per_GPa": 2.2, "kinetic_energy_and_motion": "Co 96%"}, {"frequency_cm-1": 356, "symmetry": "B2u", "allowed_in": "neither Raman nor infrared", "gruneisen_parameter": 1.49, "slope_cm-1_per_GPa": 2.3, "kinetic_energy_and_motion": "Co 97%"}, {"frequency_cm-1": 376, "symmetry": "Eu", "allowed_in": "infrared", "gruneisen_parameter": 1.65, "slope_cm-1_per_GPa": 2.6, "kinetic_energy_and_motion": "B 83%, Co 16%"}, {"frequency_cm-1": 390, "symmetry": "Eg", "allowed_in": "Raman", "gruneisen_parameter": 1.71, "slope_cm-1_per_GPa": 2.9, "kinetic_energy_and_motion": "B 82%, Co 18%; stretches Co–B"}, {"frequency_cm-1": 461, "symmetry": "Eu", "allowed_in": "infrared", "gruneisen_parameter": 1.89, "slope_cm-1_per_GPa": 3.7, "kinetic_energy_and_motion": "B 88%; shifts B₂ groups"}, {"frequency_cm-1": 464, "symmetry": "B1u", "allowed_in": "neither Raman nor infrared", "gruneisen_parameter": 1.4, "slope_cm-1_per_GPa": 2.8, "kinetic_energy_and_motion": "B 99%; turns B₂ groups"}, {"frequency_cm-1": 477, "symmetry": "A1u", "allowed_in": "neither Raman nor infrared", "gruneisen_parameter": 1.37, "slope_cm-1_per_GPa": 2.8, "kinetic_energy_and_motion": "B 100%; turns B₂ groups"}, {"frequency_cm-1": 494, "symmetry": "A2u", "allowed_in": "infrared", "gruneisen_parameter": 1.94, "slope_cm-1_per_GPa": 4.1, "kinetic_energy_and_motion": "B 85%; shifts B₂ groups"}, {"frequency_cm-1": 496, "symmetry": "A1g", "allowed_in": "Raman", "gruneisen_parameter": 1.95, "slope_cm-1_per_GPa": 4.1, "kinetic_energy_and_motion": "B 89%; shifts B₂ groups"}, {"frequency_cm-1": 503, "symmetry": "A2g", "allowed_in": "neither Raman nor infrared", "gruneisen_parameter": 1.38, "slope_cm-1_per_GPa": 3.0, "kinetic_energy_and_motion": "B 94%; turns B₂ groups"}, {"frequency_cm-1": 505, "symmetry": "B2g", "allowed_in": "Raman", "gruneisen_parameter": 1.32, "slope_cm-1_per_GPa": 2.9, "kinetic_energy_and_motion": "B 96%; turns B₂ groups"}, {"frequency_cm-1": 506, "symmetry": "Eg", "allowed_in": "Raman", "gruneisen_parameter": 1.53, "slope_cm-1_per_GPa": 3.3, "kinetic_energy_and_motion": "B 95%; shifts B₂ groups"}, {"frequency_cm-1": 509, "symmetry": "B2u", "allowed_in": "neither Raman nor infrared", "gruneisen_parameter": 1.63, "slope_cm-1_per_GPa": 3.5, "kinetic_energy_and_motion": "B 96%; shifts B₂ groups"}, {"frequency_cm-1": 510, "symmetry": "B1g", "allowed_in": "Raman", "gruneisen_parameter": 1.79, "slope_cm-1_per_GPa": 3.9, "kinetic_energy_and_motion": "B 97%; shifts B₂ groups"}, {"frequency_cm-1": 555, "symmetry": "Eg", "allowed_in": "Raman", "gruneisen_parameter": 1.85, "slope_cm-1_per_GPa": 4.4, "kinetic_energy_and_motion": "B 96%; stretches Co–B"}, {"frequency_cm-1": 561, "symmetry": "Eu", "allowed_in": "infrared", "gruneisen_parameter": 1.94, "slope_cm-1_per_GPa": 4.7, "kinetic_energy_and_motion": "B 92%; stretches Co–B"}, {"frequency_cm-1": 799, "symmetry": "B1g", "allowed_in": "Raman", "gruneisen_parameter": 1.68, "slope_cm-1_per_GPa": 5.7, "kinetic_energy_and_motion": "B 98%; stretches B–B"}, {"frequency_cm-1": 800, "symmetry": "A2u", "allowed_in": "infrared", "gruneisen_parameter": 1.73, "slope_cm-1_per_GPa": 5.9, "kinetic_energy_and_motion": "B 99%; stretches B–B"}, {"frequency_cm-1": 812, "symmetry": "A1g", "allowed_in": "Raman", "gruneisen_parameter": 1.64, "slope_cm-1_per_GPa": 5.7, "kinetic_energy_and_motion": "B 98%; stretches B–B"}, {"frequency_cm-1": 819, "symmetry": "B2u", "allowed_in": "neither Raman nor infrared", "gruneisen_parameter": 1.64, "slope_cm-1_per_GPa": 5.8, "kinetic_energy_and_motion": "B 100%; stretches B–B"}], "bulk_modulus_GPa": 233, "percent_change_of_axes_for_1_percent_of_volume": {"a": 0.34, "c": 0.32}}, "structure": {"origin_choice": 2, "cell": {"a": 4.995, "c": 6.929}, "sites": [["Y", "2a", 0.75, 0.25, 0.75], ["Co", "8g", 0.25, 0.5044, 0.6157], ["B", "8g", 0.25, 0.0743, 0.9098]], "relaxed_in": "r²SCAN", "starting_structure": "a calculated one from the Materials Project"}, "ground_state": {"method": "r²SCAN", "program": "dft", "energy_above_hull_meV_per_atom": 17, "magnetic_order": "antiferromagnetic", "kind_of_order_is_decided_in_this_method": false}, "notes_on_the_results": {"notes": ["If it's really a metal, free electrons largely hide the infrared lines.", "A separate calculation of its harmonic spectrum, by frozen waves, found no imaginary mode at its own wavevectors.", "The remaining notes are on the crystal's structure and ground state.", "The crystal lies 17 meV per atom above another structure of this formula, one built by analogy with a form of SmCo₄B₄, in space group P4_2/n.", "The magnetic order is undecided, since the lowest states are too close to rank with confidence.", "In its magnetic order, a distortion strains the crystal by up to 0.5% and shifts atoms by up to 0.04 Å, which is averaged out in the structure that is given."]}, "run_times": {"this_property": ["r²SCAN relaxation in a fixed cell, 7 runs (36 atoms, 250 k-points, spin-polarised): from 89 s (2 steps) to 2.7 min (5 steps) on 16 vCPUs (AMD EPYC), summing to 16 min.", "r²SCAN finite-difference Γ-point phonons with their ground state, 3 runs (36 atoms, 250 k-points, spin-polarised): 5.5 to 5.9 h each on 16 vCPUs (AMD EPYC), summing to 17 h.", "Together these used 280 vCPU-hours."]}}